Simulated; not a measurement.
{"formula": "CsCoNpSe3", "space_group": "Cmcm", "property": "electric field gradients and quadrupole couplings", "method": {"name": "r²SCAN+rVV10", "program": "dft", "known_error": "In our tests on 74 crystals, none a known magnet or with a U, 83 quadrupole couplings lay typically 10% from the measured ones, but small ones can be far off, and in four salts with nearly degenerate d orbitals Fe's Mössbauer splittings were mostly 1.6 to 3 times too large."}, "notes": ["The gradients are for atoms at rest. Vzz is the tensor's principal value of largest size. A coupling is the size of eQVzz/h, for the isotope's tabulated quadrupole moment Q (Stone, IAEA, INDC(NDS)-0833, 2021). A site's number counts its element's sites in the structure's order.", "Spin–orbit coupling is left out, which can move the gradients at and beside Np. In our tests it moved some heavy elements' by next to nothing, and Bi's in Bi₂Se₃ by over half.", "The gradients are those of the magnetic state, whose order, uneven filling of the orbitals or slight distortion can give a site a gradient or an asymmetry that the structure's symmetry forbids. Where it makes a site's atoms differ, the largest is given. An NQR line leaves out the hyperfine field of that order, which would split it.", "The remaining notes are on the crystal's structure and ground state.", "A partly filled 5f shell has several states in r²SCAN, and a calculation can end in one that is up to 0.1 eV per atom above the lowest, with another gap and another ranking of the magnetic orders.", "The ground state's moments on neptunium are the spins alone, without the orbital moments that spin–orbit coupling brings. The real moments on neptunium, and their order, may be quite different, or they may vanish.", "r²SCAN puts the filled 5f levels of neptunium too high and the empty ones too low, so the real gap may be much wider than r²SCAN's.", "r²SCAN+rVV10 can choose the wrong magnetic order, or give one to a crystal that really has none."], "caution": "The crystal's structure or ground state is in some doubt; see the notes after the results.", "structure": {"cell": {"a": 4.096, "b": 15.846, "c": 10.756}, "sites": [["Cs", "4c", 0, 0.2629, 0.25], ["Co", "4c", 0, 0.5395, 0.25], ["Np", "4a", 0, 0, 0], ["Se", "4c", 0, 0.947, 0.25], ["Se", "8f", 0, 0.3802, 0.5604]], "relaxed_in": "r²SCAN+rVV10", "starting_structure": "a calculated one from the Open Quantum Materials Database"}, "values": {"sites": {"Cs": {"Vzz_1e21_V_per_m2": 6.18, "asymmetry": 0.68, "isotope": "133Cs", "quadrupole_coupling_size_MHz": 0.513, "highest_NQR_line_MHz": 0.104}, "Co": {"Vzz_1e21_V_per_m2": 2.52, "asymmetry": 0.62, "Vzz_axis": "at 70° to its shortest bond (to Se)", "isotope": "59Co", "quadrupole_coupling_size_MHz": 25.5, "highest_NQR_line_MHz": 5.25}, "Np": {"Vzz_1e21_V_per_m2": null}, "Se1": {"Vzz_1e21_V_per_m2": 9.2, "asymmetry": 0.23}, "Se2": {"Vzz_1e21_V_per_m2": 9.99, "asymmetry": 0.3}}}, "ground_state": {"method": "r²SCAN+rVV10", "program": "dft", "energy_above_hull_meV_per_atom": 0, "magnetic_order": "antiferromagnetic"}, "notes_on_the_results": {"notes": ["In 10²¹ V/m², Vzz comes out as +8.96 (asymmetry 0.49) at Np. That isn't given as a value, since the f shell may be partly filled, and this calculation can't be relied on for which of its orbitals are filled.", "By Löwdin's projections, Co's d orbitals hold 7.63 electrons, and dxy + dx²−y² − (dxz + dyz)/2 − dz² is +0.08, with z along the axis of Vzz. These counts move charge from anions to cations, so they compare only between sites with like neighbours, and to about 0.03 electron. A positive imbalance makes Vzz more positive, but uneven p orbitals, which aren't counted, often outweigh it.", "The remaining notes are on the crystal's structure and ground state.", "In its magnetic order, a distortion strains the crystal by up to 0.5% and shifts atoms by up to 0.02 Å, which is averaged out in the structure that is given.", "The ground state's band edges weren't searched for again with spin–orbit coupling, so its gap with that may be too wide."]}, "run_times": {"this_property": ["r²SCAN+rVV10 single point with electric field gradients (24 atoms, 72 k-points, spin-polarised): 18 min on 16 vCPUs (Intel Xeon).", "r²SCAN+rVV10 single point (24 atoms, 72 k-points, spin-polarised): 14 min on 16 vCPUs (Intel Xeon).", "Together these used 8.5 vCPU-hours."]}}